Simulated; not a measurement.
{"formula": "CsNa2BiBr6", "space_group": "R3", "property": "band gap", "method": {"name": "HSE06, without phonons or spin–orbit coupling, but for the values that name the coupling", "program": "dft", "known_error": "In our tests on 56 compounds of Tl, Pb or Bi, HSE06 without spin–orbit coupling missed the measured gap by 0.5 eV on average, and was usually too wide."}, "notes": ["HSE06's band edges were sought on its k-mesh, at points where the ground state's bands lie at or near their edges, and where its own levels pointed to a narrower gap. So a place that symmetry doesn't fix is usually taken from those bands, and is only rough.", "The change that spin–orbit coupling makes to the gap is from HSE06 made self-consistent with it.", "In our tests on 16 gaps under 4 eV, HSE06 with the coupling was 0.2 eV narrower than measured on average, and it can be 1 eV narrower in an ionic crystal.", "Coordinates of k are in the reciprocal axes of the conventional cell."], "values": {"band_gap_eV": 4.39, "gap_type": "indirect", "valence_top_at": "near k = (0.33, −0.23, 0.09)", "conduction_bottom_at": "zone-boundary point k = (0, 0, 1.5)", "least_direct_gap_eV": 4.47, "least_direct_gap_at": "near k = (0.39, −0.26, 0.14)", "band_gap_with_spin_orbit_eV": 3.22, "gap_type_with_spin_orbit": "indirect, but nearly direct", "least_direct_gap_with_spin_orbit_eV": 3.24}, "structure": {"cell": {"a": 7.577, "c": 20.575}, "sites": [["Cs", "3a", 0, 0, 0], ["Na", "3a", 0, 0, 0.2132], ["Na", "3a", 0, 0, 0.7376], ["Bi", "3a", 0, 0, 0.5455], ["Br", "9b", 0.0007, 0.334, 0.4735], ["Br", "9b", 0.1232, 0.7809, 0.3021]], "relaxed_in": "r²SCAN+rVV10", "starting_structure": "a calculated one from the Alexandria database"}, "ground_state": {"method": "r²SCAN+rVV10", "program": "dft", "energy_above_hull_meV_per_atom": 43, "band_gap_eV": 3.88, "band_gap_with_spin_orbit_eV": 2.74, "magnetic_order": "none"}, "run_times": {"this_property": ["HSE06 single point with band energies, 2 runs (10 atoms, 16 k-points): 14 s (bands at 6 k-points) and 20 s (bands at 4 k-points) on 16 vCPUs (AMD EPYC).", "HSE06+SOC single point with band energies (10 atoms, 16 k-points, bands at 4 k-points): 4.2 min on 16 vCPUs (Intel Xeon).", "Together these used 75 vCPU-minutes."]}}